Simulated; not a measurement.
{"formula": "LaBiS", "space_group": "I4/mmm", "property": "Bader charges", "method": {"name": "r²SCAN+rVV10, with Bader's analysis of the density", "program": "our DFT code", "known_error": "In our tests on over 100 crystals, our DFT code's and VASP's mean charges of an element differed by 0.01 e in the median, and by about 0.3 e at most, in perchlorates, where our DFT code's match a calculation with all the electrons."}, "notes": ["A Bader charge is not an oxidation state: in a salt it's usually smaller, and in an alloy it also counts how the atoms share the space.", "Our own script averages the atoms' charges, and gives any maximum of the density on a bond between two like atoms of a non-metal or metalloid to those atoms.", "Electrons between the atoms, as in an electride, count as an atom's unless the density has a maximum there.", "The values leave out spin–orbit coupling."], "caution": "The crystal's structure or ground state is in some doubt; see the notes after the results.", "structure": {"cell": {"a": 4.282, "c": 18.19}, "sites": [["La", "4e", 0, 0, 0.1566], ["Bi", "4c", 0, 0.5, 0], ["S", "4e", 0, 0, 0.314]], "relaxed_in": "r²SCAN+rVV10", "starting_structure": "a calculated one from the Alexandria database"}, "values": {"mean_charges_e": {"La": 1.78, "Bi": -0.44, "S": -1.34}, "mean_basin_volumes_Å3": {"La": 22.3, "Bi": 31.6, "S": 29.5}}, "ground_state": {"method": "r²SCAN+rVV10", "program": "our DFT code", "energy_above_hull_meV_per_atom": 9, "magnetic_order": "none"}, "notes_on_the_results": {"notes": ["The remaining notes are on the crystal's structure and ground state.", "The crystal lies 9 meV per atom above another structure of this formula, one built by analogy with a form of LaPS, in space group P4/nmm.", "Spin–orbit coupling takes the ground state's density of states at the Fermi level from 0.09 to 0.15 per eV per atom."]}, "run_times": {"this_property": ["Our DFT code, r²SCAN+rVV10 single point with Bader charges (6 atoms, 512 k-points): 15 s on 4 vCPUs (AMD EPYC)."]}}